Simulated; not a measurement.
{"formula": "Cs2RbNpCl6", "space_group": "P2_1/c", "property": "band gap", "method": {"name": "HSE06, without phonons or spin–orbit coupling", "program": "dft", "known_error": "We have no test on such magnets, and in our tests on four magnetic dioxides of actinides HSE06 missed the measured gap by 0.3 eV on average."}, "notes": ["The least direct gap is taken within one spin.", "Spin–orbit coupling, which is left out, splits a partly filled f shell, and may change this gap markedly.", "Coordinates of k are in the reciprocal axes of the conventional cell.", "The remaining notes are on the crystal's structure and ground state.", "A partly filled 5f shell has several states in r²SCAN, and a calculation can end in one that is up to 0.1 eV per atom above the lowest, with another gap and another ranking of the magnetic orders.", "The ground state's moments on neptunium are the spins alone, without the orbital moments that spin–orbit coupling brings. The real moments on neptunium, and their order, may be quite different, or they may vanish.", "r²SCAN puts the filled 5f levels of neptunium too high and the empty ones too low, so the real gap may be much wider than r²SCAN's, as it was by 1.5 to 2 eV in our tests of three dioxides.", "r²SCAN+rVV10 can choose the wrong magnetic order, or give one to a crystal that really has none."], "caution": "The crystal's structure or ground state is in some doubt; see the notes after the results.", "values": {"band_gap_eV": 3.82, "gap_type": "indirect, but nearly direct", "valence_top_at": "Γ", "conduction_bottom_at": "zone-boundary point k = (0.5, 0, 0)", "least_direct_gap_eV": 3.84, "least_direct_gap_at": "zone-boundary point k = (0.5, 0, 0)", "band_gap_with_spin_orbit_eV": null}, "structure": {"cell": {"a": 7.676, "b": 8.409, "c": 13.612, "beta": 123.48}, "sites": [["Cs", "4e", 0.2248, 0.0729, 0.7523], ["Rb", "2a", 0, 0, 0], ["Np", "2d", 0.5, 0, 0.5], ["Cl", "4e", 0.1622, 0.1751, 0.4556], ["Cl", "4e", 0.2851, 0.7189, 0.4527], ["Cl", "4e", 0.3602, 0.0324, 0.2679]], "relaxed_in": "r²SCAN+rVV10", "starting_structure": "a calculated one from the Alexandria database"}, "ground_state": {"method": "r²SCAN+rVV10", "program": "dft", "energy_above_hull_meV_per_atom": 29, "band_gap_eV": 1.9, "band_gap_with_spin_orbit_eV": 1.75, "magnetic_order": "ferromagnetic", "kind_of_order_is_decided_in_this_method": false}, "notes_on_the_results": {"notes": ["Both edges belong to the majority spin.", "HSE06 with spin–orbit coupling isn't set up here for magnets. The change that the coupling makes in r²SCAN+rVV10 would leave a gap of 3.67 eV, but what it does to this partly filled shell there needn't hold in HSE06.", "The remaining notes are on the crystal's structure and ground state.", "The magnetic order is undecided, since the lowest states are too close to rank with confidence. The spins lie 7.7 Å or more apart and hardly couple, so they would be paramagnetic at all but the lowest temperatures."]}, "run_times": {"this_property": ["HSE06 single point with band energies, 2 runs (20 atoms, 12 k-points, bands at 7 k-points, spin-polarised): 9.3 to 11 min each on 32 vCPUs (Intel Xeon).", "PBEsol+U single point, 2 runs (20 atoms, 4 k-points, spin-polarised): 18 s to 1.8 min each on 4 vCPUs (Intel Xeon).", "PBEsol+U single point (20 atoms, 4 k-points, spin-polarised): 37 s on 16 vCPUs (AMD EPYC).", "PBEsol+U search for the lowest filling of the orbitals (20 atoms, 4 k-points, spin-polarised, light settings): 5.7 min on 4 vCPUs (Intel Xeon).", "Together these used 11 vCPU-hours."]}}